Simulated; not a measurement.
{"material": "amorphous Sn₄₂Si₂₄Zr₂₀In₁₄ oxide", "nominal_atomic_percent": {"In": 4.78, "O": 65.87, "Si": 8.19, "Sn": 14.33, "Zr": 6.83}, "how_its_cells_were_made": "The learned potential PET-MAD-S 1.6 cooled 6 melts of about 98 atoms (starting temperature 3400 to 4400 K) at 75 to 96 K/ps, with its pressure corrected to DFT's, to 45% of their starting temperature, and then to 300 K in a few ps. VASP, in r²SCAN+rVV10 without spin, then relaxed each glass's atoms and volume at 0 K. Springs kept the hot anions from pairing. So fast a quench leaves more disorder than a real glass has, and the composition may really crystallise or unmix.", "cell": "Number 6 of 6. One cell's values scatter about the glass's.", "atoms_in_the_cell": {"In": 4, "O": 64, "Si": 8, "Sn": 14, "Zr": 7}, "structure": {"method": "A learned potential's quench, last relaxed in r²SCAN+rVV10 by our DFT code.", "cubic_cell_side_angstrom": 10.88, "positions_angstrom": {"In": [[10.88, 9.47, 1.51], [5.36, 1.43, 3.72], [5.73, 7.47, 3.71], [4.82, 2.5, 7.58]], "O": [[3.84, 3.57, 9.16], [3.59, 10.04, 6.49], [5.51, 1.49, 5.83], [8.66, 4.97, 3.69], [6.49, 6.29, 7.25], [2.04, 7.6, 5.0], [6.92, 6.16, 2.34], [4.79, 5.07, 0.97], [3.95, 6.07, 9.58], [9.94, 0.17, 2.84], [4.63, 8.17, 5.32], [6.16, 3.58, 3.1], [6.55, 3.3, 8.63], [2.81, 1.93, 7.08], [7.59, 8.35, 3.64], [0.81, 3.85, 8.57], [8.21, 2.41, 1.1], [10.52, 3.27, 2.85], [7.63, 1.03, 7.33], [2.55, 9.38, 8.92], [9.4, 5.31, 0.81], [7.03, 0.67, 10.43], [1.34, 5.22, 4.41], [7.52, 4.03, 6.21], [3.71, 2.73, 3.88], [6.14, 8.34, 10.52], [4.85, 4.28, 6.34], [0.61, 0.37, 7.51], [2.43, 5.38, 6.9], [0.47, 8.44, 10.49], [6.37, 9.89, 6.14], [1.56, 6.99, 8.66], [9.17, 7.99, 0.83], [4.8, 0.54, 8.48], [5.69, 2.75, 0.48], [4.38, 10.52, 0.18], [2.92, 7.99, 0.14], [9.46, 2.03, 9.0], [1.73, 0.05, 1.17], [0.47, 8.7, 7.03], [7.52, 0.66, 4.56], [10.07, 8.54, 3.28], [6.37, 5.68, 4.72], [0.6, 2.47, 0.61], [3.79, 5.47, 3.75], [1.11, 10.48, 5.07], [0.19, 6.32, 2.42], [3.96, 10.48, 3.44], [2.25, 4.84, 1.86], [9.86, 2.91, 6.41], [6.31, 0.72, 2.09], [4.36, 7.83, 2.18], [10.34, 5.85, 6.06], [9.88, 0.09, 0.24], [0.92, 5.51, 10.54], [7.72, 9.57, 8.89], [1.93, 8.77, 2.7], [6.54, 5.93, 10.11], [3.17, 2.28, 1.15], [5.31, 8.65, 8.09], [9.51, 10.18, 5.92], [2.04, 1.3, 9.69], [1.21, 3.1, 5.44], [9.04, 6.87, 8.83]], "Si": [[6.78, 1.66, 0.88], [1.91, 8.2, 9.74], [6.28, 5.07, 6.24], [0.18, 10.12, 6.34], [6.83, 0.55, 6.02], [5.0, 9.13, 6.58], [1.99, 1.51, 0.4], [7.05, 4.89, 3.39]], "Sn": [[5.49, 4.24, 10.08], [8.27, 2.9, 7.64], [0.34, 4.5, 1.34], [8.78, 0.24, 9.48], [2.8, 0.25, 8.19], [5.73, 10.11, 9.67], [3.97, 3.8, 2.21], [0.78, 2.41, 7.28], [1.05, 6.87, 6.61], [9.92, 1.7, 1.65], [10.13, 6.73, 10.42], [2.35, 5.02, 8.98], [2.73, 9.47, 4.67], [3.39, 9.68, 1.6]], "Zr": [[10.4, 4.27, 4.85], [2.11, 6.59, 3.11], [4.79, 6.97, 0.28], [8.99, 6.93, 2.51], [2.96, 4.21, 5.22], [7.13, 7.37, 8.82], [8.79, 9.92, 4.1]]}}, "density": {"method": "The volume that VASP's r²SCAN+rVV10 gave after the learned potential's quench.", "known_error": "It was 4% from the measured density (root mean square) in 45 oxide glasses and dense films.", "g_per_cm3": 5.17}, "thermal_conductivity": {"method": "Calculated by the harmonic theory of Allen and Feldman, in r²SCAN+rVV10 without spin, by our plane-wave PAW DFT code. That relaxed the cell's atoms again at its volume, to 0.003 eV/Å, and found its force constants by perturbation theory, at 500 eV and Γ. They were interpolated to 4×4×4 wavevectors, with the long-ranged forces of the Born charges. A mode's diffusivity sums its couplings to the others by the heat flux, and we gave that sum's delta function a Gaussian's standard deviation of 1.2 meV, which is four spacings of the lower half of the modes. The modes have Bose–Einstein statistics, and the structure is frozen at every temperature. Anharmonicity, the long free paths of sound waves, any electrons' heat and a film's interfaces are left out.", "known_error": "It usually reads low, and it failed its check on films. For about 55 bulk oxide glasses at room temperature, it gave a median 0.8 of the measured value, and 0.65 to 1.1 for eight in ten. About a quarter of those were measured as diffusivities, which we multiplied by our own heat capacities. For 19 oxide and nitride films the median was 0.8 too, but that range was 0.5 to 1.6, and it predicted the changes between one laboratory's films no better than assuming none. In–Zn and In–Ga–Zn oxides read 0.45 to 0.75, and no oxide of Hf or Zr could be checked. Other temperatures are nearly unchecked, and the cold values can be much lower still, as Si₃N₄'s was at 100 K.", "at_300_k_w_per_m_k": 0.684, "along_x_y_and_z_at_300_k_w_per_m_k": [0.658, 0.689, 0.706], "by_temperature_w_per_m_k": {"100 K": 0.379, "150 K": 0.502, "200 K": 0.585, "250 K": 0.643, "300 K": 0.684, "400 K": 0.736, "500 K": 0.765, "600 K": 0.783}}, "dielectric_response": {"method": "Perturbation theory in r²SCAN+rVV10 by our DFT code, on a shifted 2×2×2 mesh, with the ions' part from the harmonic modes at Γ. One soft mode can dominate that part in a cell.", "known_error": "These weren't themselves checked against measurements. In 356 oxide cells both constants were a median 2% above those of a method in VASP, whose static constant erred by about 25% against measured oxides. That one was 1.6 to 1.8 times too high for five of nine films with much La or Zr, and only 0.4 to 0.6 of the four highest measured constants, those of Nb₂O₅, SrTa₂O₆, LaLuO₃ and a bismuth borate.", "electronic_dielectric_constant": 3.66, "static_dielectric_constant": 12.3, "mean_born_charges_e": {"In": 3.44, "O": -2.03, "Si": 3.46, "Sn": 3.98, "Zr": 4.7}}, "run_times": ["r²SCAN+rVV10 relaxation, perturbation theory with a field and Allen–Feldman sums in our DFT code (97 atoms): 527 s on 16 vCPUs (AMD EPYC)."]}